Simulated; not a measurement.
{"formula": "BaCu4P2", "space_group": "R-3m", "property": "relaxed structure and formation energy", "method": {"name": "r²SCAN", "program": "dft", "known_error": "On compounds other than oxides and halides in our tests, it missed measured formation enthalpies by 0.06 eV per atom and volumes by 1.6% on average. Its competing phases and elements may have used any of our builds. Put on one zero, their energies agreed within 0.13 meV per atom in nine of ten, but about one magnetic run in fifty ended in another state."}, "notes": ["A learned potential took the relaxation's first steps, and DFT finished it. No distortion of lower symmetry was looked for, except any that an order of spins or orbitals brings, so the crystal may be unstable against one.", "The hull is built from a list of measured and predicted phases of these elements, in the same method. Most of those were relaxed by a learned potential and then loosely by DFT, which in a few left the potential's cell as it was.", "In our tests the cohesive energies of 22 transition metals missed by 0.4 eV per atom on average, and a compound carries its elements' errors in proportion.", "The states at the Fermi level are averaged over about 0.1 eV.", "A label such as Cu1 counts that element's sites, in the structure's order.", "The formation energy is relative to bcc Ba, fcc Cu and black P (measured enthalpies usually start from red P or else from white P, which lies higher)."], "values": {"formation_energy_eV_per_atom": -0.444, "energy_above_hull_meV_per_atom": 46, "cohesive_energy_eV_per_atom": 3.93, "band_gap_eV": 0.0, "states_at_fermi_level_per_eV_per_atom": 0.25, "unenhanced_sommerfeld_coefficient_mJ_per_K2_per_mol_of_atoms": 0.58, "density_g_per_cm3": 6.48, "volume_Å3_per_atom": 16.6, "magnetic_order": "none", "dimensions_of_bonding": 3, "is_polar": false, "nearest_neighbours_Å": {"Cu–P": 2.33, "Ba–P": 3.26}, "neighbours": {"Ba": "6 P at 3.26 Å [BaP₆ octahedron, angles 77 to 103°]", "Cu1": "4 P (1 at 2.33 and 3 at 2.66 Å) and 6 Cu (3 at 2.53 and 3 at 2.57 Å) [CuP₄ tetrahedron, uneven bonds, angles 99 to 118°]", "Cu2": "3 P at 2.36 Å and 4 Cu (3 at 2.53 and 1 at 2.98 Å)", "P": "7 Cu (1 at 2.33, 3 at 2.36 and 3 at 2.66 Å) and 3 Ba at 3.26 Å"}, "shortest_distances_of_other_pairs_Å": {"Ba–Cu": 3.49}, "lowest_mixture_of_other_formulas": [{"formula": "BaCu3P2", "space_group": "C2/m", "share_of_atoms": 0.571, "formation_energy_eV_per_atom": -0.556, "structure_is_from": "Alexandria"}, {"formula": "BaCu6P2", "space_group": "P4/mmm", "share_of_atoms": 0.429, "formation_energy_eV_per_atom": -0.379, "structure_is_by_analogy": true}], "energy_above_that_mixture_meV_per_atom": 36}, "structure": {"cell": {"a": 4.058, "c": 24.441}, "sites": [["Ba", "3a", 0, 0, 0], ["Cu", "6c", 0, 0, 0.1448], ["Cu", "6c", 0, 0, 0.4389], ["P", "6c", 0, 0, 0.2403]], "relaxed_in": "r²SCAN", "before_relaxation": {"source": "a calculated one, made by putting other elements into a structure from the Materials Project or the Crystallography Open Database and relaxing it with the learned potential PET-OMat", "space_group": "R-3m", "cell": {"a": 4.09, "c": 24.375}, "sites": [["Ba", "3a", 0, 0, 0], ["Cu", "6c", 0, 0, 0.145], ["Cu", "6c", 0, 0, 0.4389], ["P", "6c", 0, 0, 0.2411]]}}, "notes_on_the_results": {"notes": ["Through its 6 P, Ba shares faces with 2 Cu, edges with 6 Ba and 6 Cu, and corners with 24 Cu. Through its 4 P, Cu1 shares a face with 1 Ba, edges with 6 Cu, and corners with 9 Ba and 12 Cu (Cu–P–Cu 83 to 144°). Through its 3 P, Cu2 shares edges with 3 Ba and 3 Cu, and corners with 3 Ba and 12 Cu (Cu–P–Cu 83 to 144°).", "The crystal lies 46 meV per atom above another structure of this formula, one from OQMD in space group Cmmm. That structure has a formation energy of −0.491 eV per atom and 17.3 Å³ per atom, and is listed with 7 atoms in its primitive cell. On its own mesh of k-points, that structure's gap is zero in r²SCAN.", "No lower state came from starting with parallel spins.", "Its electrons could fill whole bands, but these overlap the next by at least 1.02 eV."]}, "run_times": {"relaxation_and_ground_state": ["The learned potential PET-MAD, first guess at the structure, which DFT may not use (7 atoms): 14 s on 4 vCPUs (AMD EPYC).", "r²SCAN single point, 5 runs (7 atoms): from 4 s (338 k-points, light settings) to 12 s (100 k-points, spin-polarised) on 4 vCPUs, summing to 41 s.", "r²SCAN relaxation (7 atoms, 392 k-points, 5 steps): 30 s on 4 vCPUs (Intel Xeon Platinum 8375C).", "r²SCAN single point with band energies (7 atoms, 400 k-points, bands at 213 k-points): 18 s on 4 vCPUs (Intel Xeon 6975P-C).", "Together these used 6.9 vCPU-minutes."]}}